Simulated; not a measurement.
{"material": "amorphous As₂S₃", "nominal_atomic_percent": {"As": 40.0, "S": 60.0}, "how_its_cells_were_made": "A learned potential (a NEP) cooled 6 melts of about 100 atoms (starting temperature 1200 K) at 0.7 K/ps, under 0.3 GPa, and another, PET-MAD, annealed them. VASP, in r²SCAN+rVV10 without spin, then relaxed each glass's atoms and volume at 0 K. The melts were cooled under a load, which was chosen to bring six trial glasses near their measured densities. So fast a quench leaves more disorder than a real glass has, and the composition may really crystallise or unmix.", "cell": "Number 5 of 6. One cell's values scatter about the glass's.", "atoms_in_the_cell": {"As": 40, "S": 60}, "structure": {"method": "A learned potential's quench, last relaxed in r²SCAN+rVV10 by our DFT code.", "cubic_cell_side_angstrom": 13.892, "positions_angstrom": {"As": [[4.33, 2.05, 3.86], [4.24, 8.75, 3.72], [9.02, 11.55, 1.96], [5.28, 13.59, 13.58], [13.24, 6.63, 5.06], [0.92, 4.75, 13.28], [4.84, 10.22, 9.48], [13.23, 12.12, 8.94], [7.18, 9.12, 7.79], [5.38, 1.41, 10.51], [6.77, 3.15, 2.19], [13.38, 7.63, 10.06], [13.37, 8.83, 2.74], [8.16, 8.71, 12.6], [11.99, 12.93, 3.8], [8.76, 6.34, 4.19], [12.63, 3.58, 1.35], [1.54, 1.67, 5.77], [13.76, 8.85, 7.13], [9.29, 1.74, 10.12], [1.17, 4.63, 7.28], [10.61, 7.33, 1.42], [5.7, 1.71, 6.65], [6.05, 5.7, 0.48], [13.55, 4.0, 10.39], [8.66, 2.94, 6.97], [12.71, 12.76, 12.38], [1.83, 11.99, 11.82], [2.43, 7.68, 0.91], [9.42, 7.47, 10.01], [6.3, 11.18, 4.16], [0.01, 0.56, 1.75], [3.27, 11.13, 13.74], [10.8, 3.9, 4.42], [9.67, 11.7, 8.3], [4.53, 7.72, 11.87], [9.64, 13.85, 13.13], [2.81, 0.61, 9.08], [12.69, 13.5, 6.93], [9.62, 4.5, 11.76]], "S": [[2.38, 0.94, 3.79], [0.94, 5.89, 10.35], [9.98, 5.43, 5.92], [10.46, 13.36, 6.95], [12.06, 9.02, 0.89], [13.32, 11.95, 5.39], [6.76, 11.55, 1.95], [6.72, 3.73, 6.11], [10.26, 8.71, 11.75], [1.46, 9.53, 1.89], [5.84, 5.23, 2.66], [3.52, 13.09, 1.0], [9.37, 4.71, 2.74], [2.74, 0.07, 6.87], [10.8, 2.52, 11.62], [3.95, 0.99, 12.23], [1.28, 7.53, 5.83], [1.03, 9.01, 9.07], [10.25, 7.99, 3.57], [9.73, 2.07, 5.13], [9.43, 13.8, 2.37], [1.06, 3.0, 11.85], [13.54, 4.43, 5.58], [12.33, 13.69, 10.26], [8.28, 0.02, 11.32], [10.7, 5.59, 10.01], [9.17, 11.63, 13.61], [4.31, 5.45, 11.69], [7.71, 6.77, 11.35], [3.94, 5.05, 13.67], [5.18, 11.48, 12.57], [13.1, 12.32, 1.9], [8.34, 0.83, 0.92], [11.6, 10.59, 8.76], [8.89, 10.21, 6.75], [4.07, 11.01, 3.8], [3.89, 2.63, 9.31], [2.83, 3.54, 6.18], [12.44, 7.19, 8.02], [6.45, 8.86, 4.22], [4.77, 2.07, 1.67], [13.76, 10.79, 12.01], [5.89, 0.59, 4.62], [7.94, 3.55, 10.54], [2.41, 8.31, 12.57], [1.03, 3.6, 1.38], [0.8, 13.71, 12.9], [4.55, 8.34, 1.44], [7.12, 10.24, 9.78], [5.16, 10.09, 7.24], [0.33, 2.87, 8.47], [13.71, 6.56, 2.83], [12.49, 4.96, 13.44], [7.16, 3.74, 0.05], [7.62, 0.97, 7.61], [12.29, 1.52, 0.41], [8.52, 8.2, 0.88], [4.87, 13.47, 9.2], [4.34, 7.96, 9.66], [12.86, 1.13, 3.8]]}}, "density": {"method": "The volume that VASP's r²SCAN+rVV10 gave after the learned potential's quench.", "known_error": "It was about 4% under the measured density in 32 chalcogenide glasses and films.", "g_per_cm3": 3.05}, "thermal_conductivity": {"method": "Calculated by the harmonic theory of Allen and Feldman, in r²SCAN+rVV10 without spin, by our plane-wave PAW DFT code. That relaxed the cell's atoms again at its volume, to 0.003 eV/Å, and found its force constants by perturbation theory, at 300 eV and Γ. They were interpolated to 4×4×4 wavevectors, with the long-ranged forces of the Born charges. A mode's diffusivity sums its couplings to the others by the heat flux, and we gave that sum's delta function a Gaussian's standard deviation of 0.57 meV, which is four spacings of the lower half of the modes. The modes have Bose–Einstein statistics, and the structure is frozen at every temperature. Anharmonicity, the long free paths of sound waves, any electrons' heat and a film's interfaces are left out.", "known_error": "It usually reads low, and it failed its check on changes. For about 35 chalcogenide glasses and films at room temperature, it gave a median of about 0.75 of the measured value, and 0.6 to 1.15 for eight in ten. Most bulk selenides read about 0.7, as did Ge₂Sb₂Te₅, the best-measured film, while one laboratory's films and two Te-rich glasses mostly read high. It followed the changes among bulk Ge–Ga–Se glasses, but among like tellurides it did worse than assuming none. Other temperatures are unchecked, and many such glasses soften or crystallise below 600 K.", "at_300_k_w_per_m_k": 0.186, "along_x_y_and_z_at_300_k_w_per_m_k": [0.172, 0.165, 0.221], "by_temperature_w_per_m_k": {"100 K": 0.148, "150 K": 0.167, "200 K": 0.177, "250 K": 0.183, "300 K": 0.186, "400 K": 0.19, "500 K": 0.192, "600 K": 0.193}}, "dielectric_response": {"method": "Perturbation theory in r²SCAN+rVV10 by our DFT code, on one shifted k-point, with the ions' part from the harmonic modes at Γ. One soft mode can dominate that part in a cell.", "known_error": "These weren't checked against measurements, and defect levels in a quenched cell's gap can inflate them. In 99 chalcogenide cells the electronic constant was a median 6% above that of a method in VASP, and the static one 9%.", "electronic_dielectric_constant": 6.18, "static_dielectric_constant": 9.24, "mean_born_charges_e": {"As": 2.0, "S": -1.34}}, "run_times": ["r²SCAN+rVV10 relaxation, perturbation theory with a field and Allen–Feldman sums in our DFT code (100 atoms): 640 s on 16 vCPUs (AMD EPYC)."]}